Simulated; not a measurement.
{"formula": "Y4NS3", "space_group": "I4/mmm", "property": "plasma frequency and Fermi velocity", "method": {"name": "r²SCAN", "program": "The DFT code and BoltzTraP2 26.3.1", "known_error": "In our tests on 28 metals, its plasma frequencies missed the measured ones by 13% in the median and were mostly too high, most of all in the magnets Fe and FeSn, at 1.7 and 2.6 times the measured."}, "notes": ["BoltzTraP2 interpolated the bands from 153 irreducible k-points. The sums over the Fermi surface are at 300 K, without spin–orbit coupling. The plasma frequency is Drude's, unscreened. All electrons are taken to have one mean free path λ, which isn't calculated. Correlations that make electrons heavier are left out."], "structure": {"cell": {"a": 5.409, "c": 10.765}, "sites": [["Y", "4c", 0, 0.5, 0], ["Y", "4e", 0, 0, 0.2182], ["N", "2a", 0, 0, 0], ["S", "2b", 0, 0, 0.5], ["S", "4d", 0, 0.5, 0.25]], "relaxed_in": "r²SCAN", "starting_structure": "a calculated one from the Open Quantum Materials Database"}, "values": {"plasma_frequency_eV": 5.17, "rms_fermi_velocity_1e5_m_per_s": 7.66, "resistivity_times_mean_free_path_1e-16_ohm_m2": 14.7, "lowest_plasma_frequency_eV": 3.92, "highest_plasma_frequency_eV": 5.69, "resistivity_times_mean_free_path_along_best_axis_1e-16_ohm_m2": 12.4, "resistivity_times_mean_free_path_along_worst_axis_1e-16_ohm_m2": 23.6}, "ground_state": {"method": "r²SCAN", "program": "dft", "energy_above_hull_meV_per_atom": 99, "magnetic_order": "none"}, "notes_on_the_results": {"notes": ["The plasma frequency is 5.69 eV in the ab plane and 3.92 along c, with a root mean square of 5.17. On their own k-mesh, these sums have 0.34 states per eV and atom at the Fermi level.", "The resistivity times λ is 12.4 × 10⁻¹⁶ Ω m² in the ab plane and 23.6 along c, with a harmonic mean of 14.7."]}, "run_times": {"this_property": ["r²SCAN single point with band energies, 2 runs (8 atoms, 288 k-points): 13 s (bands at 50 k-points) and 24 s (bands at 153 k-points) on 4 vCPUs (Intel Xeon).", "r²SCAN single point with band energies (8 atoms, 288 k-points, bands at 320 k-points): 5 s on 16 vCPUs (AMD EPYC).", "BoltzTraP2, band interpolation and Boltzmann transport, 2 runs (8 atoms, 4 bands): 6 s (153 irreducible k-points) and 7 s (50 irreducible k-points) on 4 vCPUs (AMD EPYC).", "Together these used 4.7 vCPU-minutes."]}}